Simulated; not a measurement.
{"series": "Capture at the (+2/+1) level of Bi_Ge in germanium, alone and with a neighbouring defect", "what_changes": "the neighbour", "about": "These values are gathered from the members' own records, and the series may have further members that aren't given here. A pair of members is compared in the methods that have both. The methods disagree on it if two put it in opposite orders, each by more than any stated margin, and it's otherwise too close to tell if one is within that margin. Signs are counted likewise. A percentage is null where the mean size is within the margin. Agreement between methods doesn't show that they're right.", "quantities": [{"quantity": "the level above the valence band, in eV", "methods_and_checks": ["DFT, in supercells of 120 to 224 sites, with the screened hybrid HSE06, r²SCAN with 1/ε∞ of exact exchange (DD-r²SCAN), the middle-range hybrid HISS and plain r²SCAN. Each has its own band edges and its own curves, along the line between the two charges' minima. A small v is a vacancy. HSE06's levels passed their lab check, missing 55 measured ones, mostly in Si, Ge and GaN, by 0.13 eV on average (10% of the gap), while HISS's and r²SCAN's failed it. HSE06's differences within a host missed by 0.14 eV, nearly their own mean size, its only three in oxides were about 0.4 eV too shallow, and no gate oxide or silicon nitride was checked."], "members": [{"member": "Bi_Ge–P_Ge", "note": "+1 is never the stable charge. Its own record has further notes.", "HSE06": 0.33, "HISS": 0.49, "r²SCAN": 0.09}, {"member": "As_Ge–Bi_Ge", "note": "+1 is never the stable charge. Its own record has further notes.", "HSE06": 0.43, "DD-r²SCAN": 0.33, "HISS": 0.61}]}, {"quantity": "the mean of the two charges' relaxation energies, in eV", "methods_and_checks": ["DFT, in supercells of 120 to 224 sites, with the screened hybrid HSE06, r²SCAN with 1/ε∞ of exact exchange (DD-r²SCAN), the middle-range hybrid HISS and plain r²SCAN. Each has its own band edges and its own curves, along the line between the two charges' minima. A small v is a vacancy. These missed their lab check: 20 in HSE06, mostly in GaN, were too large by 0.17 eV on average (53% of their mean), as an offset and not a factor, though changes within a host were good to 28%."], "members": [{"member": "Bi_Ge–P_Ge", "note": "+1 is never the stable charge. Its own record has further notes. HSE06's, DD-r²SCAN's, HISS's and r²SCAN's rest on an extended curve."}, {"member": "As_Ge–Bi_Ge", "note": "+1 is never the stable charge. Its own record has further notes. HSE06's, DD-r²SCAN's and HISS's rest on an extended curve."}]}, {"quantity": "the classical barrier to capturing an electron, in eV, where the level is in the gap and the curves give one under 2.5", "methods_and_checks": ["DFT, in supercells of 120 to 224 sites, with the screened hybrid HSE06, r²SCAN with 1/ε∞ of exact exchange (DD-r²SCAN), the middle-range hybrid HISS and plain r²SCAN. Each has its own band edges and its own curves, along the line between the two charges' minima. A small v is a vacancy. These missed their lab check: half of 16 in HSE06 were 0.12 to 2.3 eV where the measured activation energy is under 0.09, so a high one doesn't show that the real capture is slow."], "members": [{"member": "Bi_Ge–P_Ge", "note": "+1 is never the stable charge. Its own record has further notes. HSE06's is 0.2 to 0.3, by where the extension begins. DD-r²SCAN's, HISS's and r²SCAN's rest on an extended curve."}, {"member": "As_Ge–Bi_Ge", "note": "+1 is never the stable charge. Its own record has further notes. HSE06's is 0.2 to 0.3, by where the extension begins. HISS's rests on an extended curve."}]}, {"quantity": "the classical barrier to capturing a hole, in eV, where the level is in the gap and the curves give one under 2.5", "methods_and_checks": ["DFT, in supercells of 120 to 224 sites, with the screened hybrid HSE06, r²SCAN with 1/ε∞ of exact exchange (DD-r²SCAN), the middle-range hybrid HISS and plain r²SCAN. Each has its own band edges and its own curves, along the line between the two charges' minima. A small v is a vacancy. These missed their lab check: half of 16 in HSE06 were 0.12 to 2.3 eV where the measured activation energy is under 0.09, so a high one doesn't show that the real capture is slow."], "members": [{"member": "Bi_Ge–P_Ge", "note": "+1 is never the stable charge. Its own record has further notes.", "HSE06": 0.01, "DD-r²SCAN": 0.0, "HISS": 0.03, "r²SCAN": 0.0}, {"member": "As_Ge–Bi_Ge", "note": "+1 is never the stable charge. Its own record has further notes.", "HSE06": 0.09, "DD-r²SCAN": 0.04}]}]}